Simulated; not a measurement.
{"formula": "BaZnV2O7", "space_group": "P2_1/c", "property": "lattice thermal conductivity", "of": {"temperature_K": 300}, "method": {"name": "the phonons' Boltzmann equation with three-phonon, four-phonon and isotope scattering, and wave-like tunnelling between branches, on forces from r²SCAN", "program": "The DFT code, phono3py 4.13 and FourPhonon 1.3, with our own scripts for the force constants", "known_error": "In our test of r²SCAN near 300 K on 7 crystals with such strongly damped phonons, it was typically a factor of 1.4 from the measured value, and mostly too low."}, "notes": ["The crystal is taken as perfectly ordered, and any mixing of its elements on one kind of site, as in a solid solution, would usually lower the conductivity, and greatly if their masses differ widely.", "The conductivity is a mean over directions, for the perfect lattice as it is at 0 K, whether or not that survives to this temperature.", "The force constants were fitted to the forces in 70 randomly displaced supercells, with Born charges found by perturbation theory with r²SCAN.", "The strongest bonds set the cubic forces' share, which says little of a loosely held atom.", "The carriers' medians are weighted by the heat that each mode carries, and that of the free path needn't be the product of the other two. These medians follow whichever modes still carry the heat, so more scattering can raise them.", "Branches are counted from the lowest at each wavevector.", "The phonons' mesh has 105 wavevectors, and a listed mode's share of the heat is that of all its equivalent wavevectors together. The modes nearest Γ also stand for the longer waves that the mesh misses, so their shares, and those of the lowest frequencies, depend on the mesh. The four-phonon rates are sampled at random, so the lifetime and share of a mode that is scattered mostly that way can be far off.", "Tunnelling between branches is in the conductivity, and is left out of the shares of the heat and of the medians.", "An element's sites are numbered in the order in which the structure lists them.", "Wavevectors q are in the reciprocal axes of the conventional cell.", "The remaining notes are on the crystal's structure and ground state.", "In our tests on thirteen oxides of pentavalent V, the gap in r²SCAN was from 13% narrower than the measured one to 30% wider, and more often wider."], "caution": "Some of these results are doubtful; see the notes after them.", "values": {"conductivity_W_per_m_K": 0.87, "conductivity_by_axis_W_per_m_K": {"a": 1.2, "b": 0.74, "c": 0.85}, "principal_conductivities_W_per_m_K": [0.73, 0.74, 1.2], "isotopically_pure_conductivity_W_per_m_K": 0.88, "conductivity_in_100_nm_grains_W_per_m_K": 0.84, "conductivity_by_axis_within_one_100_nm_grain_W_per_m_K": {"a": 1.1, "b": 0.71, "c": 0.81}, "frequency_below_which_heat_is_carried_in_100_nm_grains_cm-1": {"50%": 59, "90%": 679}, "percent_of_heat_by_the_lowest_three_branches_in_100_nm_grains": 32, "lattice_thermal_diffusivity_mm2_per_s": 0.4, "isochoric_heat_capacity_MJ_per_m3_K": 2.19, "heat_carriers": {"median_free_path_nm": 1.8, "median_speed_km_per_s": 1.6, "median_lifetime_ps": 1.3, "percent_of_heat_capacity_that_carries_half_the_heat": 2.9}, "frequency_below_which_heat_is_carried_cm-1": {"50%": 54, "90%": 419}, "percent_of_heat_by_frequency_cm-1": {"0 to 100": 64, "100 to 200": 15, "200 to 300": 6, "300 to 400": 4, "400 to 500": 1, "500 to 600": 0, "600 to 700": 1, "700 to 800": 3, "800 to 900": 4, "over 900": 2}, "percent_of_heat_by_branch": {"1": 14, "2": 17, "3": 5, "4": 5, "5": 4, "6": 3, "7 to 132": 53}, "modes_that_carry_the_most_heat": [{"branch": 2, "at": "q = (0, 0, 1/5)", "equivalent_wavevectors": 2, "frequency_cm-1": 20, "speed_km_per_s": 2.1, "lifetime_ps": 17, "percent_of_heat": 4.3}, {"branch": 2, "at": "q = (0, 1/3, 0)", "equivalent_wavevectors": 2, "frequency_cm-1": 15, "speed_km_per_s": 1.9, "lifetime_ps": 21, "percent_of_heat": 3.7}, {"branch": 1, "at": "q = (1/7, 1/3, 0)", "equivalent_wavevectors": 4, "frequency_cm-1": 28, "speed_km_per_s": 2.2, "lifetime_ps": 5.9, "percent_of_heat": 2.6}, {"branch": 7, "at": "q = (0, 1/3, 1/5)", "equivalent_wavevectors": 4, "frequency_cm-1": 48, "speed_km_per_s": 3.5, "lifetime_ps": 2.1, "percent_of_heat": 2.3}, {"branch": 2, "at": "q = (1/7, 0, −1/5)", "equivalent_wavevectors": 2, "frequency_cm-1": 20, "speed_km_per_s": 2.1, "lifetime_ps": 8.6, "percent_of_heat": 2.2}, {"branch": 1, "at": "q = (1/7, 1/3, −1/5)", "equivalent_wavevectors": 4, "frequency_cm-1": 23, "speed_km_per_s": 1.7, "lifetime_ps": 7.7, "percent_of_heat": 2.0}, {"branch": 2, "at": "q = (1/7, 0, 0)", "equivalent_wavevectors": 2, "frequency_cm-1": 27, "speed_km_per_s": 2.5, "lifetime_ps": 5.4, "percent_of_heat": 1.9}, {"branch": 7, "at": "q = (1/7, 1/3, 0)", "equivalent_wavevectors": 4, "frequency_cm-1": 54, "speed_km_per_s": 3.1, "lifetime_ps": 2.0, "percent_of_heat": 1.7}], "heat_capacity_weighted_anharmonic_linewidth_percent_of_frequency": 6.0, "cubic_forces_at_classical_thermal_displacements_percent_of_harmonic": 15, "four_phonon_percent_of_heat_carrying_phonons_scattering": 22, "tunnelling_percent_of_conductivity": 48}, "structure": {"cell": {"a": 5.561, "b": 15.182, "c": 8.762, "beta": 122.33}, "sites": [["Ba", "4e", 0.069, 0.2161, 0.353], ["Zn", "4e", 0.0728, 0.5494, 0.867], ["V", "4e", 0.4161, 0.0631, 0.2134], ["V", "4e", 0.4165, 0.6323, 0.6668], ["O", "4e", 0.2185, 0.1421, 0.7099], ["O", "4e", 0.2222, 0.5534, 0.1311], ["O", "4e", 0.2397, 0.053, 0.3216], ["O", "4e", 0.2694, 0.7156, 0.5234], ["O", "4e", 0.2976, 0.6369, 0.808], ["O", "4e", 0.312, 0.5268, 0.5581], ["O", "4e", 0.3495, 0.1616, 0.1201]], "relaxed_in": "r²SCAN", "starting_structure": "a calculated one from the Materials Project"}, "ground_state": {"method": "r²SCAN", "program": "dft", "energy_above_hull_meV_per_atom": 0, "magnetic_order": "none"}, "notes_on_the_results": {"notes": ["The direction of the lowest principal value lies along the normal to a and b.", "The conductivity would be 21% higher without four-phonon scattering, and 1% lower in the relaxation-time approximation.", "Our own correction for the longest sound waves, which phono3py's mesh samples poorly, gives 7% of the conductivity.", "The grains' walls are taken to scatter every phonon. The conductivity in grains includes 0.42 W/(m K) of tunnelling, which was calculated again with the walls' scattering added to the modes' widths. The values by axis within one grain include tunnelling.", "Tunnelling isn't calculated again for the mean values without four-phonon scattering and with one isotope of each element, but is held at 0.42 W/(m K).", "By the fitted force constants, the lowest optical mode at Γ is 31 cm⁻¹, with 48% of its kinetic energy on Ba, 20% on O, 19% on Zn and 13% on V; and the lowest mode of the waves that double the cell, at q = (0, 1/2, 0), is 21 cm⁻¹, moving the atoms mostly along a, with 38% of its kinetic energy on Ba, 25% on O, 21% on V (12% on V2) and 16% on Zn. Under 40 cm⁻¹ the fit can be off by tens of cm⁻¹, and can hide a weak instability. A mode can be low because its atoms are heavy, so these shares needn't show which atom is held most loosely.", "At 300 K its phonons are strongly damped. Heat then also shifts their frequencies, which is left out, and can change the value by a third or more.", "A separate calculation of its harmonic spectrum, by frozen waves, found no imaginary mode at its own wavevectors.", "The remaining notes are on the crystal's structure and ground state.", "Learned potentials relaxed some other structures of this formula and put them higher, and DFT didn't calculate them, so one may still be lower."]}, "run_times": {"this_property": ["Drawing of randomly displaced supercells: 9 s on 4 vCPUs (AMD EPYC).", "r²SCAN single point, 74 runs: from 8 s (176 atoms, 1 k-point) to 2.0 min (220 atoms, 3 k-points) on 16 vCPUs, summing to 32 min.", "r²SCAN DFPT permittivity and Born charges with their ground state (44 atoms, 18 k-points, further k-points of its own for the field's response): 70 s on 16 vCPUs (Intel Xeon).", "phono3py and FourPhonon, phonon Boltzmann transport with three-phonon scattering and randomly sampled four-phonon processes, after a fit of force constants to given forces (44 atoms, 105 three-phonon q-points): 19 min on 16 vCPUs (AMD EPYC).", "Together these used 14 vCPU-hours."]}}